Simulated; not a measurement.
{"formula": "La6As3Te2Se", "space_group": "C2/m", "property": "optical response and colour of a metal", "method": {"name": "r²SCAN+rVV10", "program": "dft", "known_error": "In our tests on 21 metals, its reflectance near 633 nm missed the measured one by 4 percentage points in the median, but by 19 to 28 in copper, TiN and AuAl₂, and in an earlier test by 38 in VN."}, "notes": ["The spectrum is that of independent particles, without local fields or spin–orbit coupling. The free electrons' damping isn't calculated, but taken as 0.1 eV. The transitions between bands are smeared by 0.1 eV, and their lifetimes, which would smooth peaks and dips, are left out.", "A reflectance is a flat surface's at normal incidence, and the colour is that of its mirror reflection in daylight. They and ε are means over polarisations. The film is free-standing and has that mean ε, and the sunlight is AM1.5G. The sphere is far smaller than the wavelength, and a value for a range is a mean over photon energy.", "r²SCAN+rVV10 misplaces the f levels of La, so the transitions from or to them are unreliable.", "The lowest plasmon is taken as the first energy at which ε₁ rises through zero with an ε₂ under 2, or under 5 if that zero is sharp. The strongest peak of energy loss can lie far higher."], "structure": {"cell": {"a": 19.363, "b": 4.396, "c": 8.908, "beta": 104.29}, "sites": [["La", "4i", 0.1606, 0, 0.0985], ["La", "4i", 0.1682, 0, 0.5674], ["La", "4i", 0.494, 0, 0.7531], ["As", "2a", 0, 0, 0], ["As", "4i", 0.3324, 0, 0.6651], ["Te", "4i", 0.3337, 0, 0.1664], ["Se", "2c", 0, 0, 0.5]], "relaxed_in": "r²SCAN+rVV10", "starting_structure": "a calculated one from the Alexandria database"}, "values": {"unscreened_plasma_energy_of_free_electrons_eV": 3.48, "least_unscreened_plasma_energy_over_polarisations_eV": 3.21, "polarisation_of_plasmon_and_onset": "in the direction in which the crystal conducts best", "lowest_plasmon_eV": 1.41, "interband_onset_eV": null, "width_of_clear_window_above_plasmon_eV": 0.44, "reflectance_percent": {"450 nm": 28, "550 nm": 27, "633 nm": 20, "650 nm": 18}, "permittivity_at_633_nm": {"ε1": 6.5, "ε2": 1.4}, "interband_ε2": {"0.5 eV": 11, "0.75 eV": 5.5, "1 eV": 2.1, "1.25 eV": 1.0, "1.5 eV": 0.67, "2 eV": 1.5, "3 eV": 5.0, "5 eV": 8.6}, "colour_CIELAB": {"L*": 58, "a*": -8, "b*": -3, "C*": 8}, "sunlight_absorbed_by_an_opaque_piece_percent": 62, "daylight_through_a_10_nm_film_percent": 63, "width_of_hyperbolic_range_eV": 0.0, "absorption_of_a_small_sphere_in_water_um2_per_um3": {"400 to 700 nm": 8.1, "700 to 1350 nm": 19}, "mean_interband_ε2_from_800_to_2500_nm": 3.7}, "ground_state": {"method": "r²SCAN+rVV10", "program": "dft", "energy_above_hull_meV_per_atom": 10, "magnetic_order": "none"}, "notes_on_the_results": {"notes": ["The free electrons' plasma energy is 3.48 eV (3.7 at 32° from a, 3.5 along b and 3.2 at 18° from c). The plasmon is given for light polarised in the direction in which the crystal conducts best. With the transitions between bands, the lowest plasmon lies at 1.41 eV, where that polarisation's ε₁ rises through zero and ε₂, with the free electrons' part, is 1.0.", "Up to 8 eV, the mean ε₂ of the transitions between bands has a local peak of 9.5 at 4.4 eV. For light polarised in the direction in which the crystal conducts best, the ε₂ of the transitions between bands is already over 1 at 0.3 eV, the lowest energy that is looked at, so no onset is given. But it falls under 1 higher up. Counting only energies below 5 eV, it stays there longest from 1.10 eV, and that stretch ends at 1.84 eV. It stays under 1 from the plasmon up to 1.84 eV, which is a clear window of 0.44 eV.", "Between 0.5 and 5 eV, a small sphere of it in water absorbs with its most prominent peak at 1.23 eV, where its cross-section for each volume is 81 μm² per μm³ and ε is −3.4 + 1.3i for the polarisation that absorbs most. The sphere's plasmon needs ε₁ near −3.5 and a small ε₂.", "From 6.16 eV to 6.44 eV, ε₁ is negative for one polarisation and positive for another. But to count as hyperbolic it has to be larger in size than ε₂ in both, and no such range is 0.05 eV wide. Within that stretch it comes nearest at 6.32 eV, where ε is −1.1 + 8.9i along b and 0.39 + 8.0i at 36° from c."]}, "run_times": {"this_property": ["r²SCAN+rVV10 single point with independent-particle optics (12 atoms, 200 k-points, 100-point k-mesh for the optics, 252 bands, k·p interpolation between the k-points): 1.7 min on 16 vCPUs (AMD EPYC)."]}}